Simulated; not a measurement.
{"material": "amorphous Ga₉₅Zn₅ oxide", "family": "amorphous oxide semiconductors", "design": {"base": "Ga", "second": "Zn", "second_percent": 5, "third": null, "third_percent": 0, "fourth": null, "fourth_percent": 0}, "nominal_atomic_percent": {"Ga": 38.38, "O": 59.6, "Zn": 2.02}, "method": "One cell of this glass, which learned potentials quenched from the melt and DFT then relaxed. One cell's values scatter about the glass's. Springs kept the hot anions from pairing. So fast a quench leaves more disorder than a real glass has, and the composition may really crystallise or unmix. VASP then calculated the cells in r²SCAN+rVV10 at one k-point, without spin. A cell counts as relaxed if no force is over 0.15 eV/Å. A learned potential proposes how the ions follow a strain or a field, and directions in which it slides are pinned. That can leave one cell's modulus a fifth too high. The moduli are Voigt's averages, an upper bound. Neighbours are counted within 1.32 times the cation's usual distance to its three nearest anions, and their means are over the cations. The mean bond length averages each kind of bond's median. The formation energy is from the elements' crystals and molecules, whose runs had their own cutoff and k-meshes, with no correction. The electrons' responses are plain r²SCAN's. The spectrum is of independent electrons on a finer mesh, with the empty bands raised by HSE06's shift. Tauc's line is fitted where α is 30,000 to 200,000 per cm, and no gap is given where it ends well below the cells' lowest transitions. The index is at 633 nm, from ε∞ in a finite field, with that spectrum's dispersion.", "check_against_measurements": {"summary": "Against measurements on dense films and bulk glasses of oxides and oxynitrides, this method's mean error, and its root-mean-square error in a change, were: density 1% low and 5% (45 cases); Young's modulus 18% low and 21% (29 cases); index 1% high and 3% (34 cases); dielectric constant κ 3% low and 37% (76 cases); Tauc gap 13% low and 23% (31 cases, and 1 with no value). Over amorphous materials of all sorts, they were 1% high and 2% for 50 bond lengths, and 1% high and 13% for 53 coordination numbers. No formation energy or thermal conductivity was compared.", "properties": {"density": {"bar": "met", "least_change_taken_as_resolved": "12%"}, "Young's modulus": {"bar": "missed, with an error in a change of 21% (23% among films), against a bar of 11% and 64% for predicting no change", "least_change_taken_as_resolved": "26%"}, "refractive index": {"bar": "missed, with an error in a change of 4.1% among films, against a bar of 3.5% and 19% for predicting no change", "least_change_taken_as_resolved": "7%"}, "dielectric constant κ": {"bar": "missed, with an error in a change of 37% (45% among films), against a bar of 15% and 90% for predicting no change", "least_change_taken_as_resolved": "57%"}, "mean bond length": {"bar": "missed, with an error in a change of 2.7% among films, against a bar of 2% and 22% for predicting no change", "least_change_taken_as_resolved": "4%"}, "mean coordination number": {"bar": "missed, with an error in a change of 13% (15% among films), against a bar of 10% and 69% for predicting no change", "least_change_taken_as_resolved": "17%"}}}, "atoms_in_the_cell": {"Ga": 38, "O": 59, "Zn": 2}, "density_g_per_cm3": 5.166, "youngs_modulus_gpa": 107.969, "mean_coordination": 4.575, "mean_bond_length_angstrom": 1.894, "formation_energy_ev_per_atom": -1.982, "static_dielectric_constant": 11.411, "refractive_index": 1.88, "bulk_modulus_gpa": 103.837, "shear_modulus_gpa": 40.691, "electronic_dielectric_constant": 3.432, "hse06_gap_between_levels_at_gamma_ev": 3.716, "failures": [], "structure_from_the_learned_potential": {"cubic_cell_side_angstrom": 10.651, "positions_angstrom": {"Ga": [[10.173, 1.026, 9.065], [9.201, 3.262, 0.477], [8.699, 8.611, 6.063], [2.204, 6.712, 3.165], [8.503, 6.349, 3.47], [1.756, 3.266, 10.406], [4.632, 2.331, 0.508], [2.801, 8.758, 0.935], [8.465, 6.113, 9.561], [4.43, 8.849, 3.753], [5.076, 1.888, 7.9], [9.972, 1.54, 2.797], [10.647, 8.639, 8.865], [3.125, 1.757, 5.287], [7.134, 9.074, 9.084], [7.832, 0.426, 7.092], [0.176, 4.583, 2.443], [2.586, 7.348, 7.879], [8.162, 5.47, 6.214], [9.005, 10.244, 0.938], [9.144, 3.405, 7.723], [5.267, 2.522, 3.204], [10.65, 7.332, 0.999], [2.219, 0.224, 9.286], [10.198, 9.074, 3.593], [4.399, 4.411, 5.813], [6.404, 4.991, 0.99], [8.155, 3.234, 4.414], [1.105, 9.73, 6.34], [7.244, 0.02, 3.866], [5.692, 9.834, 1.156], [2.641, 0.795, 2.099], [5.524, 5.848, 3.73], [4.318, 9.973, 6.984], [0.044, 1.794, 5.943], [5.591, 7.482, 6.688], [4.366, 4.601, 8.934], [0.454, 6.711, 5.703]], "O": [[4.044, 7.046, 3.287], [1.821, 7.242, 1.382], [7.268, 9.828, 0.185], [5.098, 6.097, 5.56], [4.569, 8.565, 0.421], [9.808, 6.152, 2.158], [9.459, 1.27, 7.283], [7.44, 7.171, 6.463], [1.2, 1.808, 9.399], [7.08, 7.289, 9.59], [8.442, 9.42, 7.856], [2.844, 3.463, 5.894], [10.434, 7.986, 6.975], [2.499, 4.401, 9.128], [3.724, 1.579, 3.565], [6.864, 1.891, 3.886], [8.853, 5.253, 8.009], [9.699, 5.721, 5.127], [2.859, 2.514, 1.029], [9.31, 3.482, 2.628], [5.806, 3.316, 1.585], [1.022, 7.757, 4.217], [6.671, 6.274, 2.317], [5.132, 3.82, 7.37], [4.87, 4.119, 4.028], [8.804, 10.563, 2.888], [3.106, 9.57, 2.69], [0.808, 10.275, 8.131], [9.914, 7.218, 9.978], [7.536, 10.139, 5.566], [4.286, 6.563, 8.12], [0.305, 4.026, 0.63], [6.029, 9.554, 2.983], [10.27, 9.882, 5.265], [10.231, 8.953, 1.734], [8.699, 8.049, 4.162], [2.709, 8.899, 6.75], [4.77, 2.809, 9.487], [7.948, 3.562, 6.291], [3.828, 0.376, 8.505], [4.598, 1.064, 6.207], [9.531, 1.973, 4.581], [9.858, 10.075, 9.951], [0.14, 3.392, 6.862], [1.626, 0.878, 5.862], [1.014, 0.983, 2.921], [6.649, 1.04, 8.239], [5.078, 5.399, 10.456], [4.963, 8.885, 5.503], [5.572, 8.895, 8.001], [1.85, 6.104, 6.716], [4.852, 0.77, 1.363], [7.446, 5.042, 4.329], [1.786, 8.092, 9.345], [9.357, 1.473, 1.006], [2.216, 10.409, 0.412], [9.18, 2.627, 9.374], [1.645, 5.0, 3.346], [8.058, 4.752, 0.165]], "Zn": [[1.741, 4.237, 7.334], [5.114, 7.238, 9.827]]}}, "structure_relaxed_by_dft": {"cubic_cell_side_angstrom": 10.618, "positions_angstrom": {"Ga": [[10.116, 1.053, 9.097], [9.174, 3.276, 0.497], [8.705, 8.632, 5.986], [2.204, 6.713, 3.144], [8.452, 6.434, 3.449], [1.749, 3.285, 10.412], [4.569, 2.336, 0.556], [2.713, 8.65, 0.668], [8.453, 6.104, 9.499], [4.406, 8.748, 3.7], [5.088, 1.876, 7.913], [9.9, 1.506, 2.791], [10.612, 8.635, 8.847], [3.134, 1.742, 5.324], [7.125, 9.126, 9.037], [7.81, 0.436, 7.063], [0.137, 4.59, 2.491], [2.608, 7.318, 7.89], [8.15, 5.459, 6.159], [8.948, 10.201, 0.935], [9.107, 3.387, 7.679], [5.196, 2.402, 3.149], [10.588, 7.28, 0.991], [2.217, 0.31, 9.242], [10.335, 9.24, 3.543], [4.42, 4.365, 5.827], [6.39, 5.022, 0.993], [8.078, 3.204, 4.388], [1.086, 9.657, 6.36], [7.17, 10.598, 3.841], [5.631, 9.808, 1.159], [2.506, 0.643, 2.154], [5.526, 5.748, 3.718], [4.318, 9.939, 6.946], [0.049, 1.75, 5.943], [5.602, 7.463, 6.638], [4.357, 4.607, 8.919], [0.5, 6.692, 5.664]], "O": [[4.046, 6.942, 3.26], [1.793, 7.17, 1.36], [7.214, 9.832, 0.182], [5.115, 6.046, 5.546], [4.535, 8.602, 0.303], [9.728, 6.121, 2.138], [9.421, 1.293, 7.289], [7.447, 7.176, 6.379], [1.184, 1.879, 9.336], [7.11, 7.32, 9.538], [8.453, 9.388, 7.793], [2.851, 3.437, 5.959], [10.503, 7.995, 6.961], [2.482, 4.454, 9.155], [3.578, 1.528, 3.558], [6.811, 1.852, 3.873], [8.836, 5.246, 7.946], [9.685, 5.741, 5.077], [2.773, 2.414, 1.088], [9.243, 3.438, 2.587], [5.719, 3.393, 1.605], [1.09, 7.818, 4.225], [6.66, 6.315, 2.318], [5.18, 3.794, 7.391], [4.874, 4.01, 4.053], [8.706, 10.583, 2.836], [3.131, 9.456, 2.566], [0.818, 10.264, 8.14], [9.946, 7.158, 9.893], [7.46, 10.119, 5.551], [4.306, 6.526, 8.083], [0.312, 4.057, 0.669], [6.014, 9.432, 2.955], [10.197, 9.918, 5.305], [10.152, 8.902, 1.693], [8.773, 8.123, 4.109], [2.716, 8.865, 6.782], [4.66, 2.788, 9.489], [7.887, 3.541, 6.257], [3.832, 0.397, 8.465], [4.652, 1.064, 6.178], [9.532, 2.009, 4.56], [9.774, 10.03, 9.9], [0.136, 3.393, 6.806], [1.639, 0.838, 5.855], [0.817, 0.494, 2.965], [6.639, 0.97, 8.286], [5.068, 5.429, 10.426], [4.919, 8.838, 5.455], [5.571, 8.872, 7.955], [1.854, 6.074, 6.738], [5.038, 0.876, 1.503], [7.436, 5.042, 4.287], [1.864, 8.111, 9.407], [9.486, 1.455, 0.938], [2.187, 10.402, 0.393], [9.112, 2.657, 9.358], [1.587, 5.019, 3.438], [8.03, 4.764, 0.151]], "Zn": [[1.713, 4.211, 7.373], [5.166, 7.247, 9.756]]}}, "run_times": ["melt and quench on the learned potential PET-MAD-S 1.6 (with VASP's single points, to correct its pressure), 6 runs (99 atoms): 1,808 to 3,902 s each on 16 vCPUs (AMD EPYC, Intel Xeon).", "r²SCAN+rVV10 relaxation in VASP, 6 runs (99 atoms): 481 to 2,089 s each on 16 vCPUs (AMD EPYC, Intel Xeon).", "r²SCAN response to a field in VASP, 4 runs (99 atoms): 1,205 to 2,796 s each on 16 vCPUs (AMD EPYC, Intel Xeon).", "r²SCAN+rVV10 force constants in VASP, 4 runs (99 atoms): 1,207 to 1,872 s each on 16 vCPUs (AMD EPYC).", "r²SCAN+rVV10 elastic constants in VASP, 6 runs (99 atoms): 1,527 to 2,841 s each on 16 vCPUs (AMD EPYC, Intel Xeon).", "HSE06 levels in VASP, 4 runs (99 atoms): 329 to 570 s each on 16 vCPUs (AMD EPYC).", "r²SCAN optical spectrum in VASP, 4 runs (99 atoms): 1,132 to 3,343 s each on 16 vCPUs (AMD EPYC, Intel Xeon)."]}